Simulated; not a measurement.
{"formula": "HgNi2I6", "space_group": "P-31m", "property": "magnetic ground state among collinear orders", "method": {"name": "r²SCAN+U+rVV10 (U = 2.4 eV on Ni)", "program": "dft", "known_error": "On oxides and halides with a U in our tests, it told rightly whether a magnet has a net moment or is an antiferromagnet in 158 of 184, missed measured ordered moments by 0.3 μB on average, and gave an order to 10 of 11 that really have none. Its competing phases and elements may have used any of our builds. Put on one zero, their energies agreed within 0.13 meV per atom in nine of ten, but about one magnetic run in fifty ended in another state."}, "notes": ["The moments are spins alone, and a site's is that within a sphere whose radius is about 0.4 of its atom's shortest bond.", "The values with spin–orbit coupling rest on a further run, with no atom moved and the spins started along c. All the others leave it out.", "In our tests on five chlorides and bromides, the gap in r²SCAN with a U was up to 1.5 eV too narrow.", "With spin–orbit coupling a gap in r²SCAN+U+rVV10 is usually too narrow, so it needn't be nearer the real one than the gap without."], "caution": "Some of these results are doubtful; see the notes after them.", "values": {"magnetic_order": "antiferromagnetic", "kind_of_order_is_decided_in_this_method": true, "net_moment_μB_per_formula_unit": 0.0, "site_moments_μB": {"Ni": [1.53, -1.53], "I": [0.1, -0.1]}, "with_spin_orbit": {"sizes_of_spin_moments_μB": {"Ni": 1.53}}, "without_it_on_the_same_k_points": {"sizes_of_spin_moments_μB": {"Ni": 1.53}}, "list_of_orders": [{"order": "the ground state's order (spins opposed in none of the Ni–Ni pairs at 4.07 Å and all at 6.78 Å)", "energy_meV_per_magnetic_atom": -4.0}, {"order": "spins opposed in 1/3 of the Ni–Ni pairs at 4.07 Å and none at 6.78 Å", "energy_meV_per_magnetic_atom": -0.5}, {"order": "parallel spins", "energy_meV_per_magnetic_atom": 0}, {"order": "spins opposed in 1/3 of the Ni–Ni pairs at 4.07 Å and all at 6.78 Å", "energy_meV_per_magnetic_atom": 0.5}, {"order": "spins opposed in all of the Ni–Ni pairs at 4.07 Å and all at 6.78 Å", "energy_meV_per_magnetic_atom": 4.9}]}, "structure": {"cell": {"a": 7.049, "c": 6.754}, "sites": [["Hg", "1a", 0, 0, 0], ["Ni", "2c", "1/3", "2/3", 0], ["I", "6k", 0.3567, 0, 0.238]], "relaxed_in": "r²SCAN+U+rVV10 (U = 2.4 eV on Ni)", "starting_structure": "a calculated one from the Alexandria database"}, "ground_state": {"method": "r²SCAN+U+rVV10", "program": "dft", "energy_above_hull_meV_per_atom": 31}, "notes_on_the_results": {"notes": ["By their coarse meshes of k-points, the list's energies can be several meV off.", "Spins are parallel out to 4.07 Å, and opposed in all of the Ni–Ni pairs at 6.75 Å and in none at 7.05 Å. The spins form alternating (001) layers, 6.8 Å apart.", "This is the lowest state found from 14 collinear starts. The list's distances and energies, per Ni, are from rougher runs with fewer k-points, on the structure relaxed from parallel spins. With the two compared states relaxed and with the full k-points, this state lies 4.0 meV per Ni below parallel spins. The list leaves out further states, from +4.1 up.", "The ground state's band edges weren't searched for again with spin–orbit coupling, so its gap with that may be too wide."]}}